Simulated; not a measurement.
{"formula": "Pd2Ag5Au2", "space_group": "P-1", "property": "plasma frequency and Fermi velocity", "method": {"name": "r²SCAN", "program": "The DFT code and BoltzTraP2 26.3.1", "known_error": "In our tests on 28 metals, its plasma frequencies missed the measured ones by 13% in the median and were mostly too high, most of all in the magnets Fe and FeSn, at 1.7 and 2.6 times the measured."}, "notes": ["BoltzTraP2 interpolated the bands from 16429 irreducible k-points. The sums over the Fermi surface are at 300 K, without spin–orbit coupling. The plasma frequency is Drude's, unscreened. All electrons are taken to have one mean free path λ, which isn't calculated. Correlations that make electrons heavier are left out."], "values": {"plasma_frequency_eV": 6.61, "rms_fermi_velocity_1e5_m_per_s": 10.1, "resistivity_times_mean_free_path_1e-16_ohm_m2": 11.8, "lowest_plasma_frequency_eV": 5.88, "highest_plasma_frequency_eV": 6.98, "resistivity_times_mean_free_path_along_best_axis_1e-16_ohm_m2": 10.8, "resistivity_times_mean_free_path_along_worst_axis_1e-16_ohm_m2": 14.3}, "structure": {"cell": {"a": 4.973, "b": 4.976, "c": 7.584, "alpha": 109.22, "beta": 89.81, "gamma": 120}, "sites": [["Pd", "2i", 0.2232, 0.7767, 0.6673], ["Ag", "1a", 0, 0, 0], ["Ag", "2i", 0.1096, 0.8872, 0.3342], ["Ag", "2i", 0.3359, 0.6696, 1], ["Au", "2i", 0.4402, 0.5556, 0.3335]], "relaxed_in": "r²SCAN", "starting_structure": "a calculated one from the Alexandria database"}, "ground_state": {"method": "r²SCAN", "program": "dft", "energy_above_hull_meV_per_atom": 8, "magnetic_order": "none"}, "notes_on_the_results": {"notes": ["The plasma frequency is 6.98 eV at 14° from [1−10], 6.92 at 18° from [110] and 5.88 at 20° from [011], with a root mean square of 6.61. On their own k-mesh, these sums have 0.28 states per eV and atom at the Fermi level.", "The resistivity times λ is 10.8 × 10⁻¹⁶ Ω m² at 19° from a, 10.9 at 22° from [110] and 14.3 at 21° from the normal to the ab plane, with a harmonic mean of 11.8."]}, "run_times": {"this_property": ["r²SCAN single point with band energies, 30 runs (9 atoms, 320 k-points): from 17 s (bands at 252 k-points) to 43 s (bands at 1,002 k-points) on 16 vCPUs, summing to 14 min.", "BoltzTraP2, band interpolation and Boltzmann transport, 3 runs (9 atoms, 5 bands): from 14 s (729 irreducible k-points) to 32 s (2,004 irreducible k-points) on 4 vCPUs (AMD EPYC), summing to 65 s.", "BoltzTraP2, band interpolation and Boltzmann transport, 2 runs (9 atoms, 5 bands): 71 s (5,266 irreducible k-points) and 17 min (16,429 irreducible k-points) on 32 vCPUs.", "Together these used 14 vCPU-hours."]}}